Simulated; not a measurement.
{"formula": "Ca3NiAg", "space_group": "P2_1/m", "property": "surface energy and work function", "of": {"face": "(1 0 0)", "termination": "Ag, with Ca at 0.14 Å beneath it as cut"}, "method": {"name": "r²SCAN on a slab", "program": "dft", "known_error": "In our r²SCAN tests on four faces of Fe and Ni, work functions were 0.25 to 1.0 eV too low, and Fe's mean surface energy matched measurement; other magnets' are untested."}, "notes": ["The slab was started in the crystal's magnetic order, and no other was tried at the face.", "The surface stress is rough: in our test on one face of a metal, it went from 0.8 to 1.9 N/m with the mesh and the thickness.", "The cut breaks 16.9 Ca–Ag (3.21 to 3.25 Å) and 5.6 Ca–Ca (3.67 Å) bonds per nm², for the two new faces together.", "The slab is bare and stoichiometric. A learned potential (PET-OMat) chose its cut and starting positions, from which r²SCAN relaxed it. A reconstruction may have been missed, and no other thickness was tried."], "caution": "The crystal's structure or ground state is in some doubt; see the notes after the results.", "values": {"surface_energy_J_per_m2": 0.62, "work_function_eV": 3.01, "tensile_surface_stress_averaged_over_directions_N_per_m": 0.5, "outer_atoms_move_out_from_slab_middle_A": {"Ag": -0.62}}, "structure": {"cell": {"a": 8.08, "b": 4.16, "c": 8.536, "beta": 110.14}, "sites": [["Ca", "2e", 0.0815, 0.25, 0.2382], ["Ca", "2e", 0.3021, 0.25, 0.9165], ["Ca", "2e", 0.6592, 0.25, 0.4154], ["Ni", "2e", 0.0411, 0.25, 0.5581], ["Ag", "2e", 0.6409, 0.25, 0.8022]], "relaxed_in": "r²SCAN", "starting_structure": "a calculated one from the Alexandria database", "slab": {"atoms": 40, "thickness_A": 15.2, "surface_cell": {"a": 4.16, "b": 17.07, "gamma": 90.0}}}, "ground_state": {"method": "r²SCAN", "program": "dft", "energy_above_hull_meV_per_atom": 27, "magnetic_order": "antiferromagnetic", "kind_of_order_is_decided_in_this_method": false}, "notes_on_the_results": {"notes": ["The remaining notes are on the crystal's structure and ground state.", "The magnetic order is undecided, since the lowest states are too close to rank with confidence. DFT often gives a metal weak moments that the real one lacks, so this one's may not be real."]}, "run_times": {"this_property": ["The learned potential PET-OMat, first guess at the structure, which DFT may not use (20 atoms): 13 s on 4 vCPUs (AMD EPYC).", "The learned potential PET-OMat, screening and relaxations of candidate slabs, 4 runs (at most 96 atoms): from 43 s (1 face) to 4.8 min (14 faces) on 16 vCPUs, summing to 7.3 min.", "r²SCAN relaxation in a fixed cell, 4 runs (spin-polarised, cell with vacuum): from 3.9 min (20 atoms, 36 k-points, 4 steps) to 7.6 min (40 atoms, 27 k-points, 4 steps) on 16 vCPUs (Intel Xeon), summing to 23 min.", "r²SCAN single point, 6 runs (spin-polarised): from 4.0 min (20 atoms, 390 k-points) to 12 min (40 atoms, 52 k-points, cell with vacuum) on 16 vCPUs (Intel Xeon), summing to 48 min.", "Together these used 21 vCPU-hours.", "These runs were for 3 cuts of its faces together."]}}